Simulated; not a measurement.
{"formula": "CuInZrSeS2", "space_group": "Cmcm", "property": "spin–orbit splittings at the band edges", "method": {"name": "r²SCAN with spin–orbit coupling", "program": "dft", "known_error": "In our tests on 11 semiconductors with no atom heavier than tellurium, r²SCAN's split-off energies were typically 5% under the measured ones (in Carrier and Wei, arXiv:cond-mat/0403409), while its gaps are usually too narrow, and its spin splittings have had only one test against measurement (Sakano et al., arXiv:1205.3005)."}, "notes": ["The bands, and so the gap, were made self-consistent with spin–orbit coupling, with no atom moved.", "The crystal has an inversion, which with time reversal keeps every level twofold, so no band's spins are split.", "Coordinates of k are in the reciprocal axes of the conventional cell.", "The remaining notes are on the crystal's structure and ground state.", "r²SCAN puts Cu's and Ag's filled d levels too high, so such a compound's gap is typically 0.6 to 1.1 eV too narrow, and can close."], "values": {"r²SCAN_gap_without_the_coupling_eV": 0.67, "r²SCAN_gap_with_the_coupling_eV": 0.63, "valence_top_at": "zone-boundary point k = (0, 1, 0)", "conduction_bottom_at": "Γ", "valence_spin_splitting_meV": 0, "valence_spin_splitting_coefficient_α_eV_Å": 0, "conduction_spin_splitting_meV": 0, "conduction_spin_splitting_coefficient_α_eV_Å": 0}, "structure": {"cell": {"a": 3.74, "b": 14.302, "c": 10.024}, "sites": [["Cu", "4c", 0, 0.464, 0.25], ["In", "4c", 0, 0.7577, 0.25], ["Zr", "4a", 0, 0, 0], ["Se", "4c", 0, 0.0745, 0.25], ["S", "8f", 0, 0.3806, 0.0572]], "relaxed_in": "r²SCAN", "starting_structure": "a calculated one from the Open Quantum Materials Database"}, "ground_state": {"method": "r²SCAN", "program": "dft", "energy_above_hull_meV_per_atom": 82, "magnetic_order": "none"}, "notes_on_the_results": {"notes": ["Without the coupling, neither edge is a threefold level that lies clear of the other bands, so no split-off energy is given."]}, "run_times": {"this_property": ["r²SCAN+SOC single point with band energies (12 atoms, 81 k-points, with a search for the band edges over many further k-points): 20 s on 16 vCPUs (AMD EPYC)."]}}